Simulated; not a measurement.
{"formula": "C12H19NO7", "space_group": "P2_1", "property": "refractive index and optical absorption", "method": {"name": "r²SCAN+rVV10 by independent particles, moved to HSE06's gap, without excitons, local fields, phonons or spin–orbit coupling", "program": "dft", "known_error": "In our tests on three crystals of molecules or rare-gas atoms the refractive index was 6 to 9% too high, partly because their relaxed cells are denser than the measured ones."}, "notes": ["The onsets rest on HSE06's gap, which is too narrow in such crystals, and leave out excitons, which lower a real edge and so take back much of that error, or reverse it. In our two tests, that gap lay 0.3 and 0.4 eV above the measured edge of absorption.", "Coordinates of k are in the reciprocal axes of the conventional cell.", "The remaining notes are on the crystal's structure and ground state.", "In a crystal of molecules, the gap in r²SCAN+rVV10 was typically 35 to 45% narrower than by G₀W₀ in our tests."], "structure": {"cell": {"a": 6.298, "b": 14.729, "c": 7.164, "beta": 107.43}, "sites": [["C", "2a", -0.0018, 0, 0.1328], ["C", "2a", 0.0463, 0.5916, 0.795], ["C", "2a", 0.0668, 0.202, 0.4743], ["C", "2a", 0.0982, 0.2681, 0.8997], ["C", "2a", 0.0605, 0.6844, 0.3766], ["C", "2a", 0.235, 0.1844, 0.8845], ["C", "2a", 0.235, 0.9201, 0.7699], ["C", "2a", 0.297, 0.2434, 0.5729], ["C", "2a", 0.4119, 0.4863, 0.6499], ["C", "2a", 0.4072, 0.2023, 0.7766], ["C", "2a", 0.4581, 0.3908, 0.5932], ["C", "2a", 0.5002, 0.3916, 0.3944], ["H", "2a", 0.0335, 0.2644, 1.0246], ["H", "2a", 0.0271, 0.7482, 0.6394], ["H", "2a", 0.0347, 0.9494, 0.2495], ["H", "2a", 0.0559, 0.9298, 0.7279], ["H", "2a", 0.1435, 0.4786, 0.9883], ["H", "2a", 0.1419, 0.0051, 0.0781], ["H", "2a", 0.1901, 0.3308, 0.9043], ["H", "2a", 0.1891, 0.0688, 0.4672], ["H", "2a", 0.2235, 0.6541, 0.4448], ["H", "2a", 0.251, 0.5083, 0.5533], ["H", "2a", 0.2822, 0.8559, 0.8472], ["H", "2a", 0.3139, 0.1514, 1.0246], ["H", "2a", 0.3215, 0.9766, 0.8588], ["H", "2a", 0.4065, 0.487, 0.8005], ["H", "2a", 0.4043, 0.2289, 0.4809], ["H", "2a", 0.363, 0.6136, 0.1289], ["H", "2a", 0.3928, 0.8625, 0.3011], ["H", "2a", 0.4686, 0.7504, 0.1377], ["H", "2a", 0.5374, 0.5344, 0.6357], ["O", "2a", 0.0663, 0.1245, 0.7678], ["O", "2a", 0.0861, 0.7645, 0.2775], ["O", "2a", 0.1949, 0.6425, 0.8921], ["O", "2a", 0.2667, 0.3389, 0.5845], ["O", "2a", 0.2922, 0.9185, 0.5893], ["O", "2a", 0.3645, 0.371, 0.2416], ["O", "2a", 0.512, 0.12, 0.7507], ["N", "2a", 0.0899, 0.1164, 0.3818]], "relaxed_in": "r²SCAN+rVV10", "starting_structure": "a measured one from the Crystallography Open Database"}, "values": {"refractive_index_at_long_wavelengths": 1.59, "electronic_permittivity": 2.52, "refractive_index_at_589_nm": 1.6, "refractive_index_at_589_nm_by_polarisation": {"at 33° from a": 1.57, "along b": 1.58, "at 51° from c": 1.65}, "birefringence_at_long_wavelengths": 0.076, "birefringence_at_589_nm": 0.08, "abbe_number": 66, "onset_of_direct_absorption_at_1_per_μm_eV": 6.11, "onset_above_band_gap_eV": 0.01, "onset_of_direct_absorption_at_10_per_μm_eV": 6.43, "direct_absorption_at_589_nm_per_μm": 0, "efficiency_of_an_ideal_solar_cell_0.5_μm_thick_by_direct_absorption_percent": 0.0}, "ground_state": {"method": "r²SCAN+rVV10", "program": "dft", "energy_above_hull_meV_per_atom": 210, "magnetic_order": "none"}, "notes_on_the_results": {"notes": ["Every transition is moved up by 1.27 eV, which makes the least direct gap 6.10 eV, as in HSE06. That is also its band gap.", "The transition across r²SCAN+rVV10's least direct gap, at a point near k = (0.2, 0, 0.2), is weak: its Kane energy 2|p|²/m is 0.02 eV, as a mean over polarisations. Several states lie at each end, and the Kane energy is summed over those at one end. The first transition at that point whose mean Kane energy is 1 eV or more lies 1.82 eV higher.", "Some polarisation reaches 1 per μm at 6.10 eV, and at 6.36 eV all of them do, a spread of 0.26 eV. The first polarisation lies at 29° from c and the last along b, 90° apart. In between, the strongest absorption falls back to 0.14 per μm, at 6.29 eV.", "Up to 13 eV, the mean ε₂, smoothed by 0.1 eV, has peaks of 0.75 at 6.5 eV, 1.8 at 8.0 eV and 2.0 at 9.9 eV.", "The remaining notes are on the crystal's structure and ground state.", "Its volume ends 6% smaller than in the measured structure from which it began. The calculation leaves out thermal and zero-point expansion."]}, "run_times": {"this_property": ["HSE06 single point with band energies (78 atoms, 10 k-points, bands at 7 k-points): 50 s on 16 vCPUs (AMD EPYC).", "r²SCAN+rVV10 single point with independent-particle optics (78 atoms, 30 k-points, 282 bands, k·p interpolation between the k-points): 57 s on 16 vCPUs (AMD EPYC).", "r²SCAN+rVV10 single point with independent-particle optics (78 atoms, 30 k-points, 1 k-point for the optics, 118 empty bands): 69 s on 16 vCPUs (AMD EPYC).", "Together these used 47 vCPU-minutes."]}}